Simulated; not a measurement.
{"formula": "V6Cr5Mn", "space_group": "Immm", "property": "plasma frequency and Fermi velocity", "method": {"name": "r²SCAN", "program": "The DFT code and BoltzTraP2 26.3.1", "known_error": "In our tests on 28 metals, its plasma frequencies missed the measured ones by 13% in the median and were mostly too high, most of all in the magnets Fe and FeSn, at 1.7 and 2.6 times the measured."}, "notes": ["BoltzTraP2 interpolated the bands from 12926 irreducible k-points. The sums over the Fermi surface are at 300 K, without spin–orbit coupling. The plasma frequency is Drude's, unscreened. All electrons are taken to have one mean free path λ, which isn't calculated. Correlations that make electrons heavier are left out.", "These are the figures of the magnetic order that is given, and can change much with that order.", "The remaining notes are on the crystal's structure and ground state.", "r²SCAN puts the magnetic metals Cr, Fe and Co too low in energy beside many of their compounds, so one that has been made can seem unstable, most of all where that element is among its competing phases.", "r²SCAN can give a metal moments that are too large, or that the real one lacks, and can choose the wrong order."], "structure": {"cell": {"a": 4.161, "b": 5.88, "c": 12.47}, "sites": [["V", "4g", 0, 0.2497, 0], ["V", "8l", 0, 0.2503, 0.3331], ["Cr", "2b", 0, 0.5, 0.5], ["Cr", "4i", 0, 0, 0.1666], ["Cr", "4j", 0.5, 0, 0.334], ["Mn", "2c", 0.5, 0.5, 0]], "relaxed_in": "r²SCAN", "starting_structure": "a calculated one from the Alexandria database"}, "values": {"plasma_frequency_eV": 5.61, "rms_fermi_velocity_1e5_m_per_s": 4.29, "resistivity_times_mean_free_path_1e-16_ohm_m2": 7.39, "lowest_plasma_frequency_eV": 5.36, "highest_plasma_frequency_eV": 5.96, "resistivity_times_mean_free_path_along_best_axis_1e-16_ohm_m2": 6.5, "resistivity_times_mean_free_path_along_worst_axis_1e-16_ohm_m2": 8.13, "spin_polarisation_of_current_percent": -30}, "ground_state": {"method": "r²SCAN", "program": "dft", "energy_above_hull_meV_per_atom": 17, "magnetic_order": "ferrimagnetic"}, "notes_on_the_results": {"notes": ["The plasma frequency is 5.96 eV along b, 5.51 along c and 5.36 along a, with a root mean square of 5.61.", "The resistivity times λ is 6.50 × 10⁻¹⁶ Ω m² along b, 7.74 along c and 8.13 along a, with a harmonic mean of 7.39.", "The mean plasma frequency is 3.32 eV for the majority spin and 4.52 eV for the minority spin, which add in squares. In these sums the two spins have 0.13 and 0.70 states per eV and atom, with root-mean-square velocities of 6.47 and 3.76 × 10⁵ m/s. With one relaxation time, the current's spin polarisation is 30%, in favour of the minority spin."]}, "run_times": {"this_property": ["r²SCAN single point with band energies, 43 runs (12 atoms, 560 k-points, spin-polarised): from 14 s (bands at 93 k-points) to 74 s (bands at 545 k-points) on 16 vCPUs (AMD EPYC), summing to 33 min.", "BoltzTraP2, band interpolation and Boltzmann transport, 4 runs (12 atoms): from 9 s (21 bands, 93 irreducible k-points) to 23 s (22 bands, 1,634 irreducible k-points) on 4 vCPUs (AMD EPYC), summing to 54 s.", "BoltzTraP2, band interpolation and Boltzmann transport, 2 runs (12 atoms, 22 bands): 84 s (4,232 irreducible k-points) and 11 min (12,926 irreducible k-points) on 32 vCPUs (AMD EPYC).", "Together these used 15 vCPU-hours."]}}